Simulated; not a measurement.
{"formula": "Rb3CeF7", "space_group": "Cm", "property": "orbital make-up of the electronic states", "method": {"name": "r²SCAN, with Löwdin's projections of the states", "program": "our DFT code", "known_error": "In our tests on 61 crystals, our DFT code and VASP agreed within 0.05 eV on a centre and 1 point on a share nine times in ten, but another choice of orbitals often changes a share by 10 to 60% of itself, and typically moves a centre by 0.1 eV, or by 0.3 for an early metal's d and 0.7 for a metal's p."}, "notes": ["Our DFT code projects the states on free atoms' orbitals, made orthogonal by Löwdin's method, and our own script averages over energy, so counts and shares are approximate.", "A shell's centre is the mean energy of the middle 80% of its filled states, over all its element's atoms, and its marks are the means around their 10% and 90% points. Its count includes its share of the bonds, so a formally empty shell has one too.", "What a shell has below the lowest energy that is counted, as in the 2s bands of N, O and F, is left out, so its count can be short.", "Energies are from the valence-band top, and states are counted down to −12 eV, or −17 for Rb 4p. A shell may have gaps between its marks, so its centre is a mean and needn't be a level. Weight in a distant band can pull a mark far out, and the centre too.", "The shares of the highest filled and the lowest empty state are means over any states that are degenerate with them. Those within 0.3 eV can differ, since a flatter band nearby can outweigh that state.", "The rest of the states lies in shells that aren't named, such as most elements' outer s, or in no orbital, as between the atoms. Most metals' empty p shells aren't projected on, so their neighbours' counts and shares take in part of that weight.", "The d shell of Ce is wide enough to take in part of the neighbours' states, so its weight in the filled states can be too high.", "These states are calculated without spin–orbit coupling, which would split Ce 4f and Rb 4p.", "The remaining notes are on the crystal's structure and ground state.", "The gap of a halide in r²SCAN is typically 25 to 35% too narrow, by our tests."], "values": {"filled_shells": {"Rb 4p": {"electrons_per_atom": 6.0, "centre_eV": -6.66, "lower_mark_eV": -6.9, "upper_mark_eV": -6.5}, "Ce 5d": {"electrons_per_atom": 1.2, "centre_eV": -1.72, "lower_mark_eV": -2.0, "upper_mark_eV": -1.4}, "Ce 4f": {"electrons_per_atom": 0.8, "centre_eV": -0.78, "lower_mark_eV": -1.3, "upper_mark_eV": -0.3}, "F 2p": {"electrons_per_atom": 5.6, "centre_eV": -0.81, "lower_mark_eV": -1.8, "upper_mark_eV": -0.1}}, "shares_within_0.3_eV_of_the_valence_band_top_percent": {"F 2p": 96, "Ce 4f": 1, "the rest": 3}, "shares_within_0.3_eV_of_the_conduction_band_bottom_percent": {"Ce 4f": 95, "F 2p": 5, "the rest": 1}, "shares_of_the_highest_filled_state_percent": {"F 2p": 99, "the rest": 1}, "shares_of_the_lowest_empty_state_percent": {"Ce 4f": 96, "F 2p": 3, "the rest": 1}}, "structure": {"cell": {"a": 9.018, "b": 8.588, "c": 7.345, "beta": 124.54}, "sites": [["Rb", "2a", 0, 0, 0], ["Rb", "4b", 0.0035, 0.2648, 0.5138], ["Ce", "2a", 0.4556, 0, 0.9792], ["F", "2a", 0.1523, 0, 0.7618], ["F", "2a", 0.366, 0, 0.2068], ["F", "2a", 0.6357, 0, 0.8621], ["F", "4b", 0.1308, 0.3197, 0.2251], ["F", "4b", 0.3726, 0.2152, 0.7746]], "relaxed_in": "r²SCAN", "starting_structure": "a calculated one from the Alexandria database"}, "ground_state": {"method": "r²SCAN", "program": "our DFT code", "energy_above_hull_meV_per_atom": 6, "magnetic_order": "none"}, "notes_on_the_results": {"notes": ["The highest energy at which Rb 4p holds most of the states is −6.46 eV, and the next band begins 4.45 eV above that."]}, "run_times": {"this_property": ["Our DFT code, r²SCAN single point with density of states (11 atoms, 100 k-points, 900-point k-mesh for the density of states): 60 s on 16 vCPUs (Intel Xeon)."]}}